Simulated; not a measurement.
{"formula": "ScAlTeO6", "space_group": "P-31c", "property": "point defect", "of": {"defect": "N on O's site"}, "method": {"name": "DD-RSH-CAM supercell at one k-point, with the atoms held where r²SCAN left them after a search in PBEsol, and corrected for its size", "program": "VASP 6.6.1, with our DFT code for the band gap and the permittivities, and pydefect 0.10.1 for the correction", "known_error": "Four deep acceptors' levels were 0.4 to 1.2 eV deeper than measured."}, "notes": ["Charges from +3 to −1 were calculated, in a supercell of 72 atoms whose images lie 9.9 Å apart. There, at one mean-value k-point, away from Γ, VASP relaxed 15 defect structures with PBEsol, and then, with r²SCAN, the best at each charge that the defect held. A relaxation stops, often at its first step in the second functional, once it is predicted to gain under 4 meV more in the first or 8 meV in the second, and that gain is counted. One that runs out of steps may have up to 50 meV left. The size correction (after Kumagai and Oba) uses a static permittivity of 13.3 to 13.4 by axis.", "Only the nearest neighbours are listed, so longer bonds may be left out.", "In our tests on nine oxides of Zn, Cd or main-group metals, DD-RSH-CAM's gap was always wider than the measured one, by 0.7 eV on average. So this gap may be too wide, and levels may lie nearer one edge or both than is given.", "The remaining notes are on the crystal's structure and ground state.", "The gap in r²SCAN is typically 20 to 30% too narrow, by our tests."], "caution": "Some of these results are doubtful; see the notes after them.", "values": {"host_band_gap_eV": 7.15, "stable_charges": null, "transition_levels": [{"charges": "+3/+2", "above_valence_band_eV": 1.84, "below_conduction_band_eV": 5.31}, {"charges": "+2/0", "above_valence_band_eV": null, "below_conduction_band_eV": null}, {"charges": "0/-1", "above_valence_band_eV": 4.22, "below_conduction_band_eV": 2.94}]}, "structure": {"cell": {"a": 4.957, "c": 9.149}, "sites": [["Sc", "2b", 0, 0, 0], ["Al", "2c", "1/3", "2/3", 0.25], ["Te", "2d", "2/3", "1/3", 0.25], ["O", "12i", 0.0026, 0.355, 0.1361]], "relaxed_in": "r²SCAN", "starting_structure": "a calculated one from the Alexandria database"}, "ground_state": {"method": "r²SCAN", "program": "our DFT code", "energy_above_hull_meV_per_atom": 24, "magnetic_order": "none"}, "notes_on_the_results": {"notes": ["VASP then ran DD-RSH-CAM on five of the defect's structures and on the perfect cell, with the atoms held. Those are the states that were stable in r²SCAN or might become so, and the hybrid hasn't tested any other charge. The valence-band top is the perfect cell's highest level, moved by r²SCAN's step from its k-point to the true top, and the gap of 7.2 eV is DD-RSH-CAM's by our DFT code. These values leave out spin–orbit coupling, which hardly changes the ground state's gap. DD-RSH-CAM's share of exact exchange falls from 100% at short range to 26% at long range, which is the inverse of the crystal's electronic permittivity, and is half way between at 0.3 Å.", "The study in r²SCAN has these doubts. The closed shell at a charge of +1 came out unstable beside a stable open one, from whose structure it wasn't started. So a lower form or spin of it may have been missed, and its energy and levels aren't settled. The hybrid ran only on its structures, so a level beside a charge of +1 isn't settled here either.", "As the Fermi level rises through the gap, the defect's charge seems to go from +3 to +2, then 0, then −1. (+3/+2) lies 1.84 eV above the valence-band top and 5.31 eV below the conduction-band bottom. (+2/0) isn't settled, and came out 2.50 eV above the valence-band top and 4.65 eV below the conduction-band bottom. It takes more than one electron at once (negative U), and there the charge +1 lies 0.53 eV higher. (0/−1) lies 4.22 eV above the valence-band top and 2.94 eV below the conduction-band bottom.", "Counting from the valence-band top, the study from r²SCAN's energies, in HSE06's gap of 5.3 eV, has (+3/+2) at 0.90 eV; (+2/0) at 1.45 eV; (0/−1) at 2.91 eV. That puts (+3/+2) 4.39 eV, (+2/0) 3.85 eV and (0/−1) 2.38 eV below HSE06's conduction-band bottom. Not all of that study's levels are settled.", "At a charge of −1, it has 1 Te at 1.89 Å, 1 Al at 1.90 Å and 1 Sc at 2.04 Å, where O had 1 Al at 1.90 Å, 1 Te at 1.92 Å and 1 Sc at 2.15 Å. At a charge of 0, with one unpaired electron and 79% of the atoms' spin on one N, it has 1 Al at 1.95 Å, 1 Te at 1.97 Å and 1 Sc at 2.19 Å, where O had 1 Al at 1.90 Å, 1 Te at 1.92 Å and 1 Sc at 2.15 Å. At a charge of +2, with one unpaired electron and 87% of the atoms' spin on one N and one O, it has 1 O at 1.33 Å and 1 Sc at 2.30 Å, where O had 1 Al at 1.90 Å, 1 Te at 1.92 Å and 1 Sc at 2.15 Å (of which 1 Al is now 2.51 Å away and 1 Te is now 2.22 Å away), and lies 0.7 Å off the site, and one O atom has moved 0.9 Å towards the defect's site. At a charge of +3, it has 1 O at 1.23 Å and 1 Sc at 2.32 Å, where O had 1 Al at 1.90 Å, 1 Te at 1.92 Å and 1 Sc at 2.15 Å (of which 1 Al is now 2.77 Å away and 1 Te is now 2.30 Å away), and lies 0.8 Å off the site, and one O atom has moved 1.0 Å towards the defect's site.", "At a charge of +3, DD-RSH-CAM leaves a force of 2.7 eV/Å, net of any in the perfect cell, on an atom, so that state might gain up to some tenths of an eV by relaxing."]}, "run_times": {"this_property": ["Our DFT code, r²SCAN DFPT permittivity and Born charges with their ground state (18 atoms, 75 k-points, further k-points of its own for the field's response): 13 s on 16 vCPUs (AMD EPYC).", "Our DFT code, RPA@r²SCAN dielectric matrix at one q-point with its ground state (18 atoms, 4 k-points, 812 empty bands, 150 eV screening cutoff): 11 s on 16 vCPUs (AMD EPYC).", "Our DFT code, DD-RSH-CAM single point (18 atoms, 32 k-points): 19 s on 16 vCPUs (Intel Xeon).", "Our DFT code, DD-RSH-CAM's screened stand-in single point with band energies (18 atoms, 32 k-points, bands at 3 k-points): 35 s on 16 vCPUs (AMD EPYC).", "Our DFT code, r²SCAN single point (18 atoms, 75 k-points): 7 s on 4 vCPUs (AMD EPYC).", "Our DFT code, HSE06 single point with band energies (18 atoms, 32 k-points, bands at 3 k-points): 35 s on 16 vCPUs (AMD EPYC).", "Our DFT code, r²SCAN single point with band energies (18 atoms, 144 k-points, bands at 4 k-points): 12 s on 4 vCPUs (AMD EPYC).", "Our DFT code, r²SCAN DFPT Γ-point phonons, permittivity and Born charges with their ground state (18 atoms, 75 k-points, further k-points of its own for the field's response): 35 s on 16 vCPUs (AMD EPYC).", "pydefect, finite-size charge corrections, 20 runs: 1 to 3 s each on 4 vCPUs (AMD EPYC), summing to 39 s.", "Its runs, timed or not, include those on the perfect crystal, and the semilocal search for the defect's structures."]}}